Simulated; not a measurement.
{"formula": "TlAlCr2O8", "space_group": "C2/m", "property": "band gap", "method": {"name": "HSE06, without phonons or spin–orbit coupling, but for the values that name the coupling", "program": "dft", "known_error": "We have no test on chromates, and in our tests on 35 oxides of other early transition metals with wide gaps, HSE06 lay 1.0 eV above the measured edge of absorption on average."}, "notes": ["The chromate ion also absorbs light below this gap, by an excitation within the ion, so the gap is no edge of absorption.", "The change that spin–orbit coupling makes to the gap is from HSE06 made self-consistent with it.", "Coordinates of k are in the reciprocal axes of the conventional cell."], "structure": {"cell": {"a": 8.653, "b": 5.361, "c": 7.759, "beta": 94.57}, "sites": [["Tl", "2a", 0, 0, 0], ["Al", "2c", 0, 0, 0.5], ["Cr", "4i", 0.3687, 0, 0.7006], ["O", "4i", 0.214, 0, 0.5659], ["O", "4i", 0.3244, 0, 0.897], ["O", "8j", 0.0273, 0.2453, 0.3304]], "relaxed_in": "r²SCAN", "starting_structure": "a calculated one, made by putting other elements into a structure from the Materials Project or the Crystallography Open Database and relaxing it with the learned potential PET-OMat"}, "values": {"band_gap_eV": 3.51, "gap_type": "indirect", "valence_top_at": "zone-boundary point k = (1, 0, −0.5)", "conduction_bottom_at": "zone-boundary point k = (1, 0, 0)", "least_direct_gap_eV": 3.63, "least_direct_gap_at": "zone-boundary point k = (0, 0, 0.5)", "band_gap_with_spin_orbit_eV": 3.5, "least_direct_gap_with_spin_orbit_eV": 3.62}, "ground_state": {"method": "r²SCAN", "program": "dft", "energy_above_hull_meV_per_atom": 0, "band_gap_eV": 2.61, "band_gap_with_spin_orbit_eV": 2.6, "magnetic_order": "none"}, "run_times": {"this_property": ["HSE06 single point with band energies, 2 runs (12 atoms): 9 s (24 k-points, bands at 1 k-point) and 18 s (63 k-points, bands at 8 k-points) on 16 vCPUs (AMD EPYC).", "HSE06+SOC single point with band energies (12 atoms, 24 k-points, bands at 1 k-point): 42 s on 16 vCPUs (AMD EPYC).", "Together these used 18 vCPU-minutes."]}}